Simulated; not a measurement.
{"title": "First ligand exchange, on hydroxylated α-Al₂O₃(0001), with 15.3 bridging OH per nm²: TiBr₄ binds at O–H and loses Br as HBr", "sort": "first ligand exchange", "process": "Steps of this sort occur in a precursor's half-cycle of atomic layer deposition. These molecules and this surface are one of many combinations that were calculated for comparison, and need not be a working process.", "equation": "O–H* + TiBr₄ → O–TiBr₃* + HBr", "notation": "A star marks what is bound to the surface.", "surface": "hydroxylated α-Al₂O₃(0001), with 15.3 bridging OH per nm²", "molecules": ["TiBr₄, titanium tetrabromide", "HBr, hydrogen bromide"], "series": [{"series": "on several surfaces: TiBr₄ binds at X–H and loses Br as HBr", "what_changes": "the surface", "here": "hydroxylated α-Al₂O₃(0001), with 15.3 bridging OH per nm²"}, {"series": "on hydroxylated α-Al₂O₃(0001), with 15.3 bridging OH per nm²: MBr₄ binds at O–H and loses Br as HBr", "what_changes": "the central atom M", "here": "Ti"}, {"series": "on hydroxylated α-Al₂O₃(0001), with 15.3 bridging OH per nm²: TiL₄ binds at O–H and loses L as HL", "what_changes": "the ligand L", "here": "Br"}], "method": {"slab": "The slab was cut from the bulk crystal, with 4 Al–O₃–Al layers, of which the lowest is held. Each outer Al was replaced by three H. Its back is bare and relaxed. The cell has r²SCAN+rVV10's own lattice constants. For this record DFT relaxed all but the 35 held atoms of the slab's 154 (Al₄₉H₂₁O₈₄), in a periodic cell of 12.58 by 12.58 Å at 120° (1.37 nm²) that is 25 Å high. Any DFT that went into making the slab beforehand, as for its lattice constants, was done in our DFT code, another plane-wave PAW code.", "dft": "Plane-wave PAW DFT in VASP 6.6.1, with a cutoff of 500 eV, the Γ point alone, Gaussian smearing of 0.01 eV and a dipole correction. Each gas is one molecule in a box, at the same cutoff. The PAW datasets are VASP's Al, Br_GW, H_GW, O_GW_new and Ti_sv_GW, whose projectors are applied in real space on slabs. Structures were converged on r²SCAN+rVV10's own forces, to 0.03 eV/Å unless a doubt says otherwise, by our optimiser, in which a learned potential only chooses the next point. Each energy is then a single point from a fresh start, with its total moment held at a whole number. Where a closed shell on a slab had orbitals that polarise easily, or a narrow gap, a start with opposed moments was tried too, and a triplet if that won, if the gap was narrow or, in r²SCAN+rVV10, if one atom had filled and empty levels close together. A molecule with a small gap was tried at other total moments. Other methods began from r²SCAN+rVV10's moments, and on a slab kept an open shell's total. The lowest state is given, and that search can miss a lower one. The values in HSE06-D3(BJ), rev-vdW-DF2 and RPBE are such single points on r²SCAN+rVV10's structures, and not those methods' own minima or saddles. RPBE has no dispersion term, so can put a state that dispersion binds, as it does a large adsorbed molecule, far too high. Short launches in RPBE start each run, seed its spins, and print the charges of r²SCAN+rVV10's orbitals, which they then hold still. Their energies and forces, of which VASP can warn, aren't used.", "search": "Paths were searched with the potential PET-MAD (PET-MAD-S 1.6, learned from r²SCAN without spin), with D3(BJ) added. From 28 choices of reacting atoms it relaxed 206 poses with the bonds half made, tried to climb from 34 of them to saddles, and drove the bonds from 20 other starts, and found 6 paths, repeats included. The choices were of these sorts: at an OH bonded to two Al, with that group's own hydrogen; at an OH bonded to two Al, with the proton of a neighbour, an OH bonded to two Al; at an OH bonded to two Al, with that group's own hydrogen, from a start that also touches an OH bonded to two Al. A second learned potential made 183 further searches for saddles and relaxed 200 poses of the adsorbed gas. 5 of the lowest paths were then tried in DFT. The record gives one that runs downhill from the gas if there is one, and otherwise the lowest, preferring those without side reactions. Each saddle has a negative curvature in DFT, and was followed down on both sides. A lower path, or another reaction altogether, may exist. Any barrier between the gas and the path's start wasn't searched for in DFT.", "zero_point_terms": "They are harmonic, from the vibrations of 12 atoms at and around the reacting bonds, with all the others held. Each is for r²SCAN+rVV10's own states, and needn't suit a method whose value is between others. DFT's are from central differences of 0.03 Å, which soften the turning of an X–H, so that a free H₂'s or HF's reads up to about 200i cm⁻¹. "}, "known_errors": ["This sort of step missed our check against measurements. Against 4 measured apparent activation energies, of silanes with silica's OH and of water with Al–CH₃, with zero-point terms added, r²SCAN+rVV10 was off by 0.27 eV on average (31% of their mean size), and too low in 2. On the same structures the error was 0.26 eV (30%) in HSE06-D3(BJ), 0.28 eV (33%) in rev-vdW-DF2, 0.48 eV (56%) in RPBE. Of 5 differences over 0.3 eV between those cases, r²SCAN+rVV10 had the right sign in 3, and was off by 0.45 eV (55%) on average. One reference was measured in supercritical CO₂, and one is our slope through two measured rates. No barrier of a metal precursor, or on a nitride, was checked. As a rough test of energies, one molecule's ligand exchanges in r²SCAN+rVV10 released this share of a whole cycle's measured heat, which includes the film's condensation: 72% for Al₂O₃. These checks, and any counts of repeated searches, are from calculations in our DFT code, another code. On our DFT code's structures for 81 cases, VASP's barriers and energies differed from that code's by a mean 0.016 eV in r²SCAN+rVV10 (1.4% of their mean size), by 0.009 eV or less in HSE06-D3(BJ) and RPBE (under 1%), and by 0.031 eV in rev-vdW-DF2 (3%). In the 38 quickest of 64 cases that were repeated whole, r²SCAN+rVV10's values differed by a median 0.013 eV (1%). But three of those searches ended with another path or site, and had values up to fourfold, or 1.5 eV, apart.", "In 97 random steps of this kind, searched with one potential, a second search with twice the tries found a path more than 0.1 eV lower, or one with no barrier, in 16, where barriers averaged 0.9 eV. Three slower ones hadn't ended, and neither search can find a mechanism that wasn't among its routes.", "In our DFT code, a finer k-mesh moved barriers and reaction energies by under 0.01 eV on average (under 1%), and by 0.17 eV at most.", "Energies are electronic ones, extrapolated to no smearing, with no zero-point, thermal or entropy terms and no spin–orbit coupling. They hold for this slab and coverage, and the slab's size wasn't varied for this case."], "reacting_bonds": {"site_and_mechanism": "at an OH bonded to two Al, with that group's own hydrogen, from a start that also touches an OH bonded to two Al", "bonds_to_form": ["H135–Br156", "Ti155–O114"], "bonds_to_break": ["O114–H135"], "pairs_that_the_search_drew_together": ["Ti155–O128"], "bonds_free_to_break_or_stay": ["Ti155–Br156"]}, "outcome": "Three saddles were found on the path.", "values": [{"quantity": "barrier", "definition": "The energy of saddle 3 less that of intermediate 3. It's the path's largest rise from a minimum to a later saddle. In RPBE, another of the path's saddles or minima gives a larger value, which is the one given.", "eV": {"r²SCAN+rVV10": 1.0, "HSE06-D3(BJ)": 1.04, "rev-vdW-DF2": 0.94, "RPBE": 1.03}, "agreement": "The slab's 3 methods with dispersion span 0.10 eV, or 10% of r²SCAN+rVV10's value.", "zero_point_term_to_add_eV": {"r²SCAN+rVV10": -0.2}}, {"quantity": "saddle's energy from the gas", "definition": "The energy of saddle 1 less that of the reactants apart. It's negative where the saddle lies below the gas's level. In RPBE, another of the path's saddles or minima gives a larger value, which is the one given.", "eV": {"r²SCAN+rVV10": -0.28, "HSE06-D3(BJ)": -0.58, "rev-vdW-DF2": -0.21, "RPBE": 1.29}, "agreement": "The slab's 3 methods with dispersion agree on the sign, and span 0.37 eV, or 132% of r²SCAN+rVV10's value. RPBE, without dispersion, has the opposite sign to r²SCAN+rVV10.", "zero_point_term_to_add_eV": {"r²SCAN+rVV10": 0.0}}, {"quantity": "reverse barrier, out of an earlier well", "definition": "The energy of saddle 1 less that of intermediate 3. It's the largest such rise on the way back from the path's end. In RPBE, another of the path's saddles or minima gives a larger value, which is the one given. Intermediate 3 comes before the step's own change is complete, and from the path's end back to it the largest rise is only 0.66 eV in r²SCAN+rVV10.", "eV": {"r²SCAN+rVV10": 1.24, "HSE06-D3(BJ)": 1.37, "rev-vdW-DF2": 1.18, "RPBE": 0.87}, "agreement": "The slab's 3 methods with dispersion span 0.19 eV, or 15% of r²SCAN+rVV10's value.", "zero_point_term_to_add_eV": {"r²SCAN+rVV10": -0.02}}, {"quantity": "largest rise", "definition": "Each method's own largest rise from one state to a later one, between the reactants and the products, among the states that it calculated. In r²SCAN+rVV10 it's from intermediate 3 to saddle 3.", "eV": {"r²SCAN+rVV10": 1.0, "HSE06-D3(BJ)": 1.04, "rev-vdW-DF2": 0.94, "RPBE": 1.29}, "agreement": "The slab's 3 methods with dispersion span 0.10 eV, or 10% of r²SCAN+rVV10's value.", "zero_point_term_to_add_eV": {"r²SCAN+rVV10": -0.2}}, {"quantity": "adsorption energy", "definition": "The energy of intermediate 3 less that of the reactants apart. It's negative where the gas binds, before it reacts. Places near the reacting sites were searched, and DFT also began from the lowest pose of a separate search over the whole face.", "eV": {"r²SCAN+rVV10": -1.52, "HSE06-D3(BJ)": -1.94, "rev-vdW-DF2": -1.39, "RPBE": 0.5}, "agreement": "The slab's 3 methods with dispersion agree on the sign, and span 0.55 eV, or 36% of r²SCAN+rVV10's value. RPBE, without dispersion, has the opposite sign to r²SCAN+rVV10.", "zero_point_term_to_add_eV": {"r²SCAN+rVV10": 0.01}}, {"quantity": "reaction energy", "definition": "The energy of the products apart less that of the reactants apart. It's negative where the step releases energy. The surface after was relaxed from this path's end, and may not be in its lowest form.", "eV": {"r²SCAN+rVV10": -0.71, "HSE06-D3(BJ)": -1.08, "rev-vdW-DF2": -0.62, "RPBE": 0.47}, "agreement": "The slab's 3 methods with dispersion agree on the sign, and span 0.46 eV, or 65% of r²SCAN+rVV10's value. RPBE, without dispersion, has the opposite sign to r²SCAN+rVV10.", "zero_point_term_to_add_eV": {"r²SCAN+rVV10": -0.16}}, {"quantity": "reaction energy to the lowest product found", "definition": "The same equation's energy, to the lowest product of a separate search over sites and conformers, which a learned potential proposed and DFT relaxed. No path to that product was calculated. This case's series take this value. Its route or site, before it relaxed: at an OH bonded to two Al, with that group's own hydrogen, from a start that also touches an OH bonded to two Al. In it O114 is bonded to H135, Al110, Al100 and Ti155; O121 is bonded to Ti155, Al107 and Al100; Ti155 is bonded to O121, O128, O114, Br159, Br158 and Br157.", "eV": {"r²SCAN+rVV10": -1.34, "HSE06-D3(BJ)": -1.72, "rev-vdW-DF2": -1.2, "RPBE": -0.06}, "agreement": "The slab's 3 methods with dispersion agree on the sign, and span 0.52 eV, or 39% of r²SCAN+rVV10's value. RPBE, without dispersion, has the same sign as r²SCAN+rVV10."}, {"quantity": "reaction energy before anything leaves", "definition": "The energy of the path's end less that of the reactants apart.", "eV": {"r²SCAN+rVV10": -1.18, "HSE06-D3(BJ)": -1.62, "rev-vdW-DF2": -1.08, "RPBE": 0.42}, "agreement": "The slab's 3 methods with dispersion agree on the sign, and span 0.54 eV, or 46% of r²SCAN+rVV10's value. RPBE, without dispersion, has the opposite sign to r²SCAN+rVV10.", "zero_point_term_to_add_eV": {"r²SCAN+rVV10": -0.13}}, {"quantity": "desorption energy of what leaves", "definition": "The energy of the products apart less that of the path's end. It includes the surface's relaxation afterwards, and no barrier to it was searched for.", "eV": {"r²SCAN+rVV10": 0.47, "HSE06-D3(BJ)": 0.53, "rev-vdW-DF2": 0.46, "RPBE": 0.05}, "agreement": "The slab's 3 methods with dispersion agree on the sign, and span 0.07 eV, or 15% of r²SCAN+rVV10's value. RPBE, without dispersion, has the same sign as r²SCAN+rVV10.", "zero_point_term_to_add_eV": {"r²SCAN+rVV10": -0.03}}], "rate_constants": {"about": "log₁₀ of rates in s⁻¹ over one saddle at one site, by harmonic transition-state theory. Each takes its method's energies, and r²SCAN+rVV10's quantum vibrations of the atoms that the zero-point terms cover, with those under 50 cm⁻¹ raised to that. The spread is that of the methods with dispersion. It isn't the whole error, since tunnelling, other paths, anharmonic motion and the other atoms' entropy are left out. None is given where a barrier is too low for the theory, or from a molecule that the method binds by under 3kT. They haven't been checked against measurements, and aren't rates of growth or etching.", "tables": [{"of": "From the gas over saddle 1. It's for a free site and an ideal gas at 1 Torr, and holds while adsorbed molecules mostly desorb again. None is given where they would mostly fill the site. In RPBE another saddle or minimum gives a larger rise, so there the step is probably slower.", "rates": [{"celsius": 300, "log10_per_second": {"r²SCAN+rVV10": 2.2, "HSE06-D3(BJ)": null, "rev-vdW-DF2": 1.6, "RPBE": -8.7}}, {"celsius": 400, "log10_per_second": {"r²SCAN+rVV10": 2.0, "HSE06-D3(BJ)": null, "rev-vdW-DF2": 1.5, "RPBE": -7.3}}]}, {"of": "From intermediate 3 over saddle 3. The molecule can desorb instead, so this doesn't rank gases by how readily they react. In RPBE another saddle or minimum gives a larger rise, so there the step is probably slower.", "rates": [{"celsius": 100, "log10_per_second": {"r²SCAN+rVV10": 2.3, "HSE06-D3(BJ)": 1.8, "rev-vdW-DF2": 3.1, "RPBE": null}, "spread_in_decades": 1.3}, {"celsius": 200, "log10_per_second": {"r²SCAN+rVV10": 4.7, "HSE06-D3(BJ)": 4.3, "rev-vdW-DF2": 5.3, "RPBE": null}, "spread_in_decades": 1.0}, {"celsius": 300, "log10_per_second": {"r²SCAN+rVV10": 6.2, "HSE06-D3(BJ)": 5.9, "rev-vdW-DF2": 6.8, "RPBE": null}, "spread_in_decades": 0.9}, {"celsius": 400, "log10_per_second": {"r²SCAN+rVV10": 7.3, "HSE06-D3(BJ)": 7.0, "rev-vdW-DF2": 7.8, "RPBE": null}, "spread_in_decades": 0.8}]}, {"of": "Backwards from intermediate 3 over saddle 1. In RPBE another saddle or minimum gives a larger rise, so there the step is probably slower.", "rates": [{"celsius": 100, "log10_per_second": {"r²SCAN+rVV10": -3.3, "HSE06-D3(BJ)": -5.0, "rev-vdW-DF2": -2.4, "RPBE": null}, "spread_in_decades": 2.6}, {"celsius": 200, "log10_per_second": {"r²SCAN+rVV10": 0.3, "HSE06-D3(BJ)": -1.1, "rev-vdW-DF2": 0.9, "RPBE": null}, "spread_in_decades": 2.0}, {"celsius": 300, "log10_per_second": {"r²SCAN+rVV10": 2.6, "HSE06-D3(BJ)": 1.5, "rev-vdW-DF2": 3.2, "RPBE": null}, "spread_in_decades": 1.7}, {"celsius": 400, "log10_per_second": {"r²SCAN+rVV10": 4.2, "HSE06-D3(BJ)": 3.3, "rev-vdW-DF2": 4.7, "RPBE": null}, "spread_in_decades": 1.4}]}]}, "notes": ["Where two minima follow each other on the path, the saddle between them wasn't located. They can differ in conformation or in bonding.", "HSE06-D3(BJ)'s exact exchange is on VASP's coarser grid (PRECFOCK = Fast). "], "states": {"about": "All of these are r²SCAN+rVV10's, unless a key names another method. An atom's number is its place in the cell, and a bonded neighbour is any atom within about 1.3 times the sum of the covalent radii, which at a saddle can be a mere contact. Energies count from the surface before the step, with any arriving gas far away. An imaginary wavenumber is from DFT's curvature along a direction that the optimiser's model gave, so its size is roughly a lower limit. Stiff vibrations are the harmonic ones above 1300 cm⁻¹, of the atoms around the reacting bonds alone. A slab's gap and edges are those of the whole thin slab at its k-points, surface states and underside included, so they aren't the material's own. Where a molecule has no bound empty level, its LUMO is a state of its box. The dipole is the whole cell's, and is positive where its positive end is on top. Bader's charges are from VASP's smooth valence density, in basins that critic2 found, and in tests lay up to 0.23 e from those of our DFT code (about 6% of Si's, and 10% of H's). ", "in_order": [{"state": "the surface before the step", "is": "a minimum", "lengths_Å": {"O114–H135": 0.96}, "stiff_vibrations_per_cm": [3583, 3807], "bonded_neighbours_Å": {"O114": "H135 0.96, Al110 1.83, Al100 1.94", "O128": "H151 0.97, Al109 1.82, Al100 1.92", "H135": "O114 0.96"}, "bader_charges_e": {"O114": -1.45, "O128": -1.53, "H135": 0.61}, "gap_eV": {"r²SCAN+rVV10": 4.97, "HSE06-D3(BJ)": 5.65}, "band_edges_from_the_vacuum_eV": {"r²SCAN+rVV10": {"highest_filled": -5.57, "lowest_empty": -0.6}, "HSE06-D3(BJ)": {"highest_filled": -6.32, "lowest_empty": -0.67}}, "dipole_e_Å": 0.85}, {"state": "the arriving gas", "is": "a molecule of TiBr₄", "lengths_Å": {"Ti155–Br156": 2.32}, "bonded_neighbours_Å": {"Ti155": "Br157 2.32, Br158 2.32, Br156 2.32, Br159 2.32", "Br156": "Ti155 2.32"}, "bader_charges_e": {"Ti155": 1.85, "Br156": -0.46}, "homo_lumo_gap_eV": {"r²SCAN+rVV10": 3.41, "HSE06-D3(BJ)": 4.31}}, {"state": "the adsorbed complex", "is": "a minimum off the path, the lowest that was found with the gas whole, which may lie at another site", "energy_eV": -0.55, "lengths_Å": {"Ti155–Br156": 2.33, "Br156–H142": 2.58, "Br159–H135": 2.68}, "stiff_vibrations_per_cm": [3584, 3801], "bonded_neighbours_Å": {"H135": "O114 0.96", "H142": "O122 0.96", "Ti155": "Br157 2.32, Br158 2.32, Br159 2.33, Br156 2.33", "Br156": "Ti155 2.33", "Br159": "Ti155 2.33"}, "bader_charges_e": {"H135": 0.63, "H142": 0.63, "Ti155": 1.86, "Br156": -0.47, "Br159": -0.47, "sum over the atoms from the gas": 0.03}, "gap_eV": {"r²SCAN+rVV10": 1.06, "HSE06-D3(BJ)": 2.2}, "dipole_e_Å": 0.84}, {"state": "the path's start", "is": "a minimum", "energy_eV": -0.5, "lengths_Å": {"H135–Br156": 3.3, "Ti155–O114": 3.81, "O114–H135": 0.97, "Ti155–O128": 4.67, "Ti155–Br156": 2.33}}, {"state": "saddle 1", "is": "a saddle", "energy_eV": -0.28, "lengths_Å": {"H135–Br156": 2.86, "Ti155–O114": 2.65, "O114–H135": 0.97, "Ti155–O128": 3.96, "Ti155–Br156": 2.37}, "angles_deg": {"O114–H135–Br156": 113, "Ti155–Br156–H135": 66, "H135–O114–Ti155": 94, "Br156–Ti155–O114": 84}, "stiff_vibrations_per_cm": [3557, 3594], "bonded_neighbours_Å": {"O114": "H135 0.97, Al110 1.88, Al100 2.30", "O128": "H151 0.97, Al109 1.81, Al100 1.87", "H135": "O114 0.97", "Ti155": "Br159 2.35, Br158 2.37, Br157 2.37, Br156 2.37", "Br156": "Ti155 2.37"}, "bader_charges_e": {"O114": -1.46, "O128": -1.52, "H135": 0.63, "Ti155": 1.91, "Br156": -0.5}, "gap_eV": {"r²SCAN+rVV10": 1.91, "HSE06-D3(BJ)": 3.12}, "dipole_e_Å": 0.12}, {"state": "intermediate 1", "is": "a minimum", "energy_eV": -0.4, "lengths_Å": {"H135–Br156": 2.69, "Ti155–O114": 2.09, "O114–H135": 0.98, "Ti155–O128": 3.9, "Ti155–Br156": 2.43}, "other_bonds_since_the_reactants": "Al100–O114 parted"}, {"state": "intermediate 2", "is": "a minimum", "energy_eV": -0.77, "lengths_Å": {"H135–Br156": 2.93, "Ti155–O114": 1.91, "O114–H135": 1.01, "Ti155–O128": 3.56, "Ti155–Br156": 2.48}, "stiff_vibrations_per_cm": [2864, 3598], "bonded_neighbours_Å": {"O114": "H135 1.01, Ti155 1.91, Al110 2.00", "O128": "H151 0.97, Al109 1.83, Al100 1.87", "H135": "O114 1.01", "Ti155": "O114 1.91, Br158 2.43, Br159 2.46, Br157 2.46, Br156 2.48", "Br156": "Ti155 2.48"}, "bader_charges_e": {"O114": -1.35, "O128": -1.52, "H135": 0.67, "Ti155": 2.0, "Br156": -0.56}, "gap_eV": {"r²SCAN+rVV10": 1.95, "HSE06-D3(BJ)": 2.89}, "dipole_e_Å": -0.46, "other_bonds_since_the_reactants": "Al100–O114 parted"}, {"state": "saddle 2", "is": "a saddle", "energy_eV": -0.72, "lengths_Å": {"H135–Br156": 2.8, "Ti155–O114": 1.96, "O114–H135": 0.99, "Ti155–O128": 2.97, "Ti155–Br156": 2.46}, "angles_deg": {"O114–H135–Br156": 102, "Ti155–Br156–H135": 56, "H135–O114–Ti155": 110, "Br156–Ti155–O114": 91}, "stiff_vibrations_per_cm": [3198, 3522], "bonded_neighbours_Å": {"O114": "H135 0.99, Al110 1.94, Ti155 1.96", "O128": "H151 0.98, Al109 1.85, Al100 1.89", "H135": "O114 0.99", "Ti155": "O114 1.96, Br158 2.45, Br156 2.46, Br159 2.48, Br157 2.49", "Br156": "Ti155 2.46"}, "bader_charges_e": {"O114": -1.38, "O128": -1.52, "H135": 0.67, "Ti155": 2.0, "Br156": -0.53}, "gap_eV": {"r²SCAN+rVV10": 1.75, "HSE06-D3(BJ)": 2.69}, "dipole_e_Å": -0.44, "other_bonds_since_the_reactants": "Al100–O114 parted"}, {"state": "intermediate 3", "is": "a minimum", "energy_eV": -1.52, "lengths_Å": {"H135–Br156": 2.76, "Ti155–O114": 2.26, "O114–H135": 0.98, "Ti155–O128": 2.18, "Ti155–Br156": 2.55}, "stiff_vibrations_per_cm": [3385, 3451], "bonded_neighbours_Å": {"O114": "H135 0.98, Al110 1.90, Al100 1.97, Ti155 2.26", "O128": "H151 0.99, Al109 1.90, Al100 1.99, Ti155 2.18", "H135": "O114 0.98", "Ti155": "O121 2.12, O128 2.18, O114 2.26, Br158 2.49, Br157 2.55, Br156 2.55, Br159 2.66", "Br156": "Ti155 2.55"}, "bader_charges_e": {"O114": -1.48, "O128": -1.47, "H135": 0.69, "Ti155": 2.07, "Br156": -0.56}, "gap_eV": {"r²SCAN+rVV10": 1.53, "HSE06-D3(BJ)": 2.55}, "dipole_e_Å": -0.55, "other_bonds_since_the_reactants": "O121–Ti155 formed"}, {"state": "intermediate 4", "is": "a minimum", "energy_eV": -1.4, "lengths_Å": {"H135–Br156": 4.1, "Ti155–O114": 2.12, "O114–H135": 0.99, "Ti155–O128": 2.13, "Ti155–Br156": 5.6}, "other_bonds_since_the_reactants": "O124–Ti155 formed, and Al103–O124 parted"}, {"state": "saddle 3", "is": "a saddle", "energy_eV": -0.52, "lengths_Å": {"H135–Br156": 1.64, "Ti155–O114": 1.88, "O114–H135": 1.38, "Ti155–O128": 2.07, "Ti155–Br156": 3.74}, "angles_deg": {"O114–H135–Br156": 174, "Ti155–Br156–H135": 33, "H135–O114–Ti155": 100, "Br156–Ti155–O114": 53}, "imaginary_wavenumber_per_cm": 753, "stiff_vibrations_per_cm": [3037], "bonded_neighbours_Å": {"O114": "Ti155 1.88, Al110 1.92", "O128": "H151 1.00, Al109 1.92, Al100 2.05, Ti155 2.07", "H135": "Br156 1.64", "Ti155": "O114 1.88, O128 2.07, O124 2.34, Br159 2.40, Br158 2.41, Br157 2.58", "Br156": "H135 1.64"}, "bader_charges_e": {"O114": -1.28, "O128": -1.47, "H135": 0.4, "Ti155": 2.09, "Br156": -0.48}, "gap_eV": {"r²SCAN+rVV10": 2.12, "HSE06-D3(BJ)": 3.08}, "dipole_e_Å": -0.62, "other_bonds_since_the_reactants": "O124–Ti155 formed, and Al100–O114 parted"}, {"state": "the path's end", "is": "a minimum", "energy_eV": -1.18, "lengths_Å": {"H135–Br156": 1.46, "Ti155–O114": 1.81, "O114–H135": 3.54, "Ti155–O128": 2.14, "Ti155–Br156": 4.8}, "stiff_vibrations_per_cm": [2223, 3131], "bonded_neighbours_Å": {"O114": "Ti155 1.81, Al110 1.86, Al100 1.99", "O128": "H151 1.00, Al109 1.89, Al100 2.02, Ti155 2.14", "H135": "Br156 1.46", "Ti155": "O114 1.81, O128 2.14, O124 2.19, Br158 2.42, Br159 2.49, Br157 2.55", "Br156": "H135 1.46"}, "bader_charges_e": {"O114": -1.31, "O128": -1.48, "H135": 0.21, "Ti155": 2.11, "Br156": -0.23}, "gap_eV": {"r²SCAN+rVV10": 2.4, "HSE06-D3(BJ)": 3.39}, "dipole_e_Å": -0.46, "other_bonds_since_the_reactants": "O124–Ti155 formed"}, {"state": "the surface after the step", "is": "a minimum", "lengths_Å": {"Ti155–O114": 1.82, "Ti155–O128": 2.14}, "stiff_vibrations_per_cm": [3136], "bonded_neighbours_Å": {"O114": "Ti155 1.82, Al110 1.86, Al100 1.99", "O128": "H151 1.00, Al109 1.89, Al100 2.03, Ti155 2.14", "Ti155": "O114 1.82, O128 2.14, O124 2.26, Br158 2.42, Br159 2.43, Br157 2.56"}, "bader_charges_e": {"O114": -1.32, "O128": -1.48, "Ti155": 2.1}, "gap_eV": {"r²SCAN+rVV10": 2.48, "HSE06-D3(BJ)": 3.5}, "band_edges_from_the_vacuum_eV": {"r²SCAN+rVV10": {"highest_filled": -6.88, "lowest_empty": -4.4}, "HSE06-D3(BJ)": {"highest_filled": -7.38, "lowest_empty": -3.89}}, "dipole_e_Å": -0.39, "other_bonds_since_the_reactants": "O124–Ti155 formed"}, {"state": "the leaving gas", "is": "a molecule of HBr", "lengths_Å": {"H135–Br156": 1.42}, "stiff_vibrations_per_cm": [2647], "bonded_neighbours_Å": {"H135": "Br156 1.42", "Br156": "H135 1.42"}, "bader_charges_e": {"H135": 0.12, "Br156": -0.12}, "homo_lumo_gap_eV": {"r²SCAN+rVV10": 6.78, "HSE06-D3(BJ)": 7.31}}]}, "structures": {"about": "Positions in Å of the reacting groups and the atoms that hold them, with the vacuum along +z. The slab is periodic in its plane, so two bonded atoms may be printed a cell apart. The minima and saddles are r²SCAN+rVV10's.", "the path's start": "Al100 1.79 5.21 11.41; Al109 3.57 3.14 11.71; Al110 2.73 7.79 11.72; O114 1.62 6.69 12.65; O124 4.26 7.32 12.54; O128 3.17 4.66 12.59; H135 0.82 7.24 12.69; H151 3.90 5.29 12.66; Ti155 1.86 6.97 16.44; Br156 -0.30 7.55 15.78; Br157 3.43 8.55 15.76; Br158 1.88 6.96 18.77; Br159 2.42 4.85 15.72", "saddle 1": "Al100 1.80 5.15 11.37; Al109 3.58 3.13 11.71; Al110 2.72 7.80 11.77; O114 1.66 6.80 12.96; O124 4.28 7.30 12.51; O128 3.17 4.68 12.55; H135 0.87 7.38 12.94; H151 3.91 5.31 12.61; Ti155 1.80 6.79 15.60; Br156 -0.44 7.55 15.47; Br157 3.57 8.35 15.46; Br158 1.81 6.82 17.97; Br159 2.18 4.48 15.46", "saddle 2": "Al100 1.80 5.12 11.28; Al109 3.57 3.14 11.72; Al110 2.76 7.84 11.71; O114 1.66 6.88 12.99; O124 4.26 7.33 12.54; O128 3.12 4.73 12.56; H135 0.90 7.51 13.01; H151 3.91 5.31 12.56; Ti155 2.16 6.40 14.82; Br156 0.11 7.43 15.69; Br157 4.32 5.35 15.48; Br158 3.26 8.48 15.52; Br159 1.16 4.27 15.60", "saddle 3": "Al100 1.79 5.13 11.28; Al109 3.60 3.07 11.70; Al110 2.66 7.82 11.79; O114 1.76 6.74 13.10; O124 4.20 7.33 12.71; O128 3.32 4.75 12.59; H135 0.88 7.25 14.03; H151 4.23 5.10 12.38; Ti155 3.04 5.98 14.24; Br156 -0.07 7.78 15.26; Br157 5.02 4.72 15.31; Br158 3.53 7.86 15.68; Br159 1.57 4.62 15.55", "the path's end": "Al100 1.79 5.19 11.34; Al109 3.57 3.09 11.71; Al110 2.66 7.82 11.71; O114 1.69 6.61 12.73; O124 4.11 7.33 12.80; O128 3.28 4.73 12.61; H135 -0.47 6.84 15.52; H151 4.20 5.09 12.47; Ti155 2.78 6.18 14.11; Br156 -1.36 7.97 15.73; Br157 4.64 4.96 15.37; Br158 2.89 8.13 15.54; Br159 1.05 5.08 15.52"}, "run_times": ["search for the step's paths with the learned potential PET-MAD and D3(BJ) (159 atoms): 7,936 s on 16 vCPUs (AMD EPYC).", "first guesses at the step's saddles with the learned potential PET-MAD and D3(BJ) (159 atoms): 890 s on 16 vCPUs (AMD EPYC).", "searches for saddles and their ends with a learned potential, and not DFT, 3 runs (159 atoms): 35 to 496 s each on one shared H100.", "turning groups about their bonds, with no energies: 3 s on 4 vCPUs (AMD EPYC).", "relaxations with a learned potential, and not DFT, 2 runs (157 to 159 atoms): 20 to 55 s each on one shared H100.", "checks of the proposed structures with the learned potential PET-MAD and D3(BJ), 2 runs (159 atoms): 31 to 277 s each on 8 vCPUs (Intel Xeon).", "r²SCAN+rVV10 relaxation in VASP, with the learned potential PET-MAD choosing the steps, 11 runs (154 to 159 atoms): 292 to 1,329 s each on 32 vCPUs (AMD EPYC, Intel Xeon).", "r²SCAN+rVV10 single point in VASP, after a rough start in RPBE, 20 runs (154 to 159 atoms): 361 to 2,743 s each on 32 vCPUs (AMD EPYC, Intel Xeon).", "r²SCAN+rVV10 relaxation of a molecule in VASP, with the learned potential PET-MAD choosing the steps, 2 runs (2 to 5 atoms): 53 to 157 s each on 8 vCPUs (AMD EPYC, Intel Xeon).", "r²SCAN+rVV10 single point of a molecule in VASP, after a rough start in RPBE, 2 runs (2 to 5 atoms): 81 to 363 s each on 8 vCPUs (AMD EPYC, Intel Xeon).", "r²SCAN+rVV10 search for saddles and their ends in VASP, with the learned potential PET-MAD choosing the steps (159 atoms): 18,762 s on 32 vCPUs (Intel Xeon).", "search for the lowest product with the learned potential PET-MAD and D3(BJ) (159 atoms): 652 s on 16 vCPUs (AMD EPYC).", "relaxations with the learned potential PET-MAD and D3(BJ) (157 atoms): 119 s on 16 vCPUs (Intel Xeon).", "rev-vdW-DF2 single point in VASP, after a rough start in RPBE, 10 runs (154 to 159 atoms): 347 to 1,155 s each on 16 vCPUs (AMD EPYC, Intel Xeon).", "RPBE single point in VASP, after a rough start in RPBE, 10 runs (154 to 159 atoms): 199 to 881 s each on 16 vCPUs (AMD EPYC, Intel Xeon).", "HSE06-D3(BJ) single point in VASP, after a rough start in RPBE, 10 runs (154 to 159 atoms): 907 to 22,107 s each on 32 vCPUs (AMD EPYC, Intel Xeon).", "rev-vdW-DF2 single point of a molecule in VASP, after a rough start in RPBE, 2 runs (2 to 5 atoms): 50 to 275 s each on 8 vCPUs (AMD EPYC, Intel Xeon).", "RPBE single point of a molecule in VASP, after a rough start in RPBE, 2 runs (2 to 5 atoms): 22 to 101 s each on 8 vCPUs (AMD EPYC).", "HSE06-D3(BJ) single point of a molecule in VASP, after a rough start in RPBE, 2 runs (2 to 5 atoms): 23 to 53 s each on 8 vCPUs (AMD EPYC).", "r²SCAN+rVV10 force constants by finite differences in VASP, 9 runs (154 to 159 atoms): 4,406 to 13,213 s each on 32 vCPUs (AMD EPYC, Intel Xeon).", "r²SCAN+rVV10 force constants by finite differences in VASP, 2 runs (2 to 5 atoms): 306 to 1,246 s each on 8 vCPUs (AMD EPYC)."]}